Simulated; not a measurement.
{"formula": "MgMn2O(PO4)2", "space_group": "Pnma", "property": "magnetic ground state among collinear orders", "method": {"name": "r²SCAN+U (U = 1.7 eV on Mn)", "program": "dft", "known_error": "On oxides and halides with a U in our tests, it told rightly whether a magnet has a net moment or is an antiferromagnet in 158 of 184, missed measured ordered moments by 0.3 μB on average, and gave an order to 10 of 11 that really have none. Its competing phases and elements may have used any of our builds. Put on one zero, their energies agreed within 0.13 meV per atom in nine of ten, but about one magnetic run in fifty ended in another state."}, "notes": ["The moments are spins alone, and a site's is that within a sphere whose radius is about 0.4 of its atom's shortest bond.", "A label such as Mn1 counts that element's sites, in the structure's order.", "In our tests on oxides, the gap in r²SCAN with a U missed measured ones by 0.5 eV on average, and was about as often too wide as too narrow."], "caution": "Some of these results are doubtful; see the notes after them.", "values": {"magnetic_order": "ferromagnetic", "kind_of_order_is_decided_in_this_method": false, "net_moment_μB_per_formula_unit": 8.0, "magnetisation_T": 0.58, "site_moments_μB": {"Mn1": 3.43, "Mn2": 3.25, "O4": 0.04}, "list_of_orders": [{"order": "spins opposed in none of the Mn1–Mn1 pairs at 3.08 Å, none of the Mn1–Mn2 pairs at 3.45 Å, all of the Mn2–Mn2 pairs at 5.01 Å and half of the Mn1–Mn2 pairs at 5.75 Å", "energy_meV_per_magnetic_atom": -0.2}, {"order": "parallel spins", "energy_meV_per_magnetic_atom": 0}, {"order": "spins opposed in none of the Mn1–Mn1 pairs at 3.08 Å, none of the Mn1–Mn2 pairs at 3.45 Å, none of the Mn2–Mn2 pairs at 5.01 Å and all of the Mn1–Mn2 pairs at 5.75 Å", "energy_meV_per_magnetic_atom": 0.4}, {"order": "spins opposed in all of the Mn1–Mn1 pairs at 3.08 Å, half of the Mn1–Mn2 pairs at 3.45 Å, none of the Mn2–Mn2 pairs at 5.01 Å and half of the Mn1–Mn2 pairs at 5.75 Å", "energy_meV_per_magnetic_atom": 25}]}, "structure": {"cell": {"a": 14.216, "b": 6.166, "c": 7.303}, "sites": [["Mg", "4c", 0.2248, 0.25, 0.1404], ["Mn", "4a", 0, 0, 0], ["Mn", "4c", 0.1173, 0.25, 0.6446], ["P", "4c", 0.3033, 0.25, 0.5854], ["P", "4c", 0.4277, 0.25, 0.1186], ["O", "4c", 0.0452, 0.25, 0.8795], ["O", "4c", 0.2362, 0.25, 0.756], ["O", "4c", 0.2408, 0.25, 0.4149], ["O", "4c", 0.4764, 0.25, 0.3058], ["O", "4c", 0.4992, 0.25, 0.9669], ["O", "8d", 0.1419, 0.5596, 0.6045], ["O", "8d", 0.1391, 0.5377, 0.0975]], "relaxed_in": "r²SCAN+U (U = 1.7 eV on Mn)", "starting_structure": "a calculated one from the Alexandria database"}, "ground_state": {"method": "r²SCAN+U", "program": "dft", "energy_above_hull_meV_per_atom": 47}, "notes_on_the_results": {"notes": ["By their coarse meshes of k-points, the list's energies can be several meV off.", "The magnetic order is undecided, since the lowest states are too close to rank with confidence. One of them has opposed spins and no net moment, and the values are for another.", "This is the lowest state found from 34 collinear starts. The list's distances and energies, per Mn, are from rougher runs with fewer k-points, on the structure relaxed from parallel spins. The differences below zero are too small for those runs to tell, and the lowest had no final run. In the rougher runs, an opposed order at −0.2 meV per Mn has a gap in r²SCAN+U that is 0.08 eV wider than parallel spins'. The list leaves out further states, from +5.1 up.", "The electrons with a U may settle in several states, and this is the lowest that a search found in this cell."]}}